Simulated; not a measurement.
{"formula": "AgZn3GaS5", "space_group": "P1", "property": "point defect", "of": {"defect": "S vacancy", "site": ["S", "1a", 0.1007, 0.1283, 0.4016]}, "method": {"name": "DD-RSH-CAM supercell at one k-point, with the atoms held where r²SCAN left them after a search in PBEsol, and corrected for its size", "program": "VASP 6.6.1, with our DFT code for the band gap and the permittivities, and pydefect 0.10.1 for the correction", "known_error": "Seven anion vacancies' levels were 0.2 eV from measured ones on average."}, "notes": ["Only the nearest neighbours are listed, so longer bonds may be left out.", "The remaining notes are on the crystal's structure and ground state.", "r²SCAN puts Cu's and Ag's filled d levels too high, so such a compound's gap is typically 0.6 to 1.1 eV too narrow, and can close."], "structure": {"cell": {"a": 6.339, "b": 6.667, "c": 10.193, "alpha": 70.97, "beta": 90, "gamma": 89.96}, "sites": [["Ag", "1a", 0, 0, 0], ["Ag", "1a", 0.4981, 0.1329, 0.4015], ["Zn", "1a", 0.0056, 0.7866, 0.407], ["Zn", "1a", 0.0064, 0.4077, 0.1982], ["Zn", "1a", 0.497, 0.3434, 0.9973], ["Zn", "1a", 0.5087, 0.9243, 0.8072], ["Zn", "1a", 0.512, 0.5241, 0.6027], ["Zn", "1a", 1.0029, 0.596, 0.8029], ["Ga", "1a", 0.0052, 0.1915, 0.6002], ["Ga", "1a", 0.5057, 0.7268, 0.2027], ["S", "1a", 0.1007, 0.1283, 0.4016], ["S", "1a", 0.1356, 0.5154, 0.6051], ["S", "1a", 0.1349, 0.3567, 1.0011], ["S", "1a", 0.1393, 0.9303, 0.784], ["S", "1a", 0.1457, 0.7206, 0.2161], ["S", "1a", 0.6025, 0.9985, 0.0085], ["S", "1a", 0.6338, 0.6, 0.7976], ["S", "1a", 0.6369, 0.7737, 0.4], ["S", "1a", 0.6377, 0.4181, 0.1877], ["S", "1a", 0.6456, 0.1926, 0.6179]], "relaxed_in": "r²SCAN", "starting_structure": "a calculated one from the Materials Project"}, "values": {"host_band_gap_eV": 3.51, "stable_charges": [2, 0, -2], "further_charges_may_be_stable": true, "transition_levels": [{"charges": "+2/0", "above_valence_band_eV": 1.44, "below_conduction_band_eV": 2.07}, {"charges": "0/-2", "above_valence_band_eV": 3.13, "below_conduction_band_eV": 0.37}]}, "ground_state": {"method": "r²SCAN", "program": "our DFT code", "energy_above_hull_meV_per_atom": 13, "magnetic_order": "none"}, "notes_on_the_results": {"notes": ["Charges from +2 to −2 were calculated, in a supercell of 80 atoms whose images lie 12.0 Å apart. There, at one mean-value k-point, away from Γ, VASP relaxed 15 defect structures with PBEsol, and then, with r²SCAN, the best at each charge that the defect held. A relaxation stops, often at its first step in the second functional, once it is predicted to gain under 4 meV more in the first or 8 meV in the second, and that gain is counted. One that runs out of steps may have up to 50 meV left. The size correction (after Kumagai and Oba) uses a static permittivity of 8.5 to 8.9 by axis. Of three sites it is on the one that is lowest at a charge of +2, by 0.17 and 0.56 eV in PBEsol. Its other charges were started only there, and on another site its levels may differ. Of the ten sites that S has, only three were calculated.", "VASP then ran DD-RSH-CAM on five of the defect's structures and on the perfect cell, with the atoms held. Those are the states that were stable in r²SCAN or might become so, and the hybrid hasn't tested any other charge. The valence-band top is the perfect cell's highest level, moved by r²SCAN's step from its k-point to the true top, and the gap of 3.5 eV is DD-RSH-CAM's by our DFT code. DD-RSH-CAM's share of exact exchange falls from 100% at short range to 18% at long range, which is the inverse of the crystal's electronic permittivity, and is half way between at 0.4 Å.", "As the Fermi level rises through the gap, the defect's charge goes from +2 to 0, then −2. (+2/0) lies 1.44 eV above the valence-band top and 2.07 eV below the conduction-band bottom. It takes more than one electron at once (negative U), and there the charge +1 lies 0.34 eV higher. (0/−2) lies 3.13 eV above the valence-band top and 0.37 eV below the conduction-band bottom. It takes more than one electron at once, but there the charge −1 lies 0.04 eV higher, so near that a negative U isn't shown.", "Counting from the valence-band top, the study from r²SCAN's energies, in HSE06's gap of 2.9 eV, has (+2/0) at 1.00 eV; (0/−2) at 2.54 eV. That puts (+2/0) 1.86 eV and (0/−2) 0.31 eV below HSE06's conduction-band bottom.", "At a charge of +2, its nearest Ga (at first 2.28 Å away) moves about 0.9 Å outwards, its 2 nearest Zn (at first 2.34 to 2.37 Å away) move about 0.7 Å outwards, and its nearest Ag (at first 2.52 Å away) moves about 0.55 Å outwards. At a charge of 0, one Ag atom nearby moves 1.1 Å towards the site, and then has 1 Ga at 2.57 Å, 2 S at 2.67 to 2.82 Å and 1 Zn at 2.70 Å. At a charge of −2, one Zn atom nearby moves 1.2 Å, and then has 2 S at 2.38 to 2.45 Å, 1 Zn at 2.49 Å and 1 Ag at 2.62 Å."]}, "run_times": {"this_property": ["Our DFT code, r²SCAN DFPT permittivity and Born charges with their ground state (20 atoms, 36 k-points, further k-points of its own for the field's response): 2.6 min on 16 vCPUs (AMD EPYC).", "Our DFT code, RPA@r²SCAN dielectric matrix at one q-point with its ground state (20 atoms, 2 k-points, 1,699 empty bands, 150 eV screening cutoff): 66 s on 16 vCPUs (AMD EPYC).", "Our DFT code, DD-RSH-CAM single point (20 atoms, 24 k-points): 6.9 min on 16 vCPUs (AMD EPYC).", "Our DFT code, r²SCAN single point (20 atoms, 24 k-points): 15 s on 4 vCPUs (AMD EPYC 9R45).", "Our DFT code, HSE06 single point (20 atoms, 24 k-points): 3.4 min on 16 vCPUs (AMD EPYC).", "Our DFT code, r²SCAN single point with band energies (20 atoms, 75 k-points, bands at 4 k-points): 51 s on 4 vCPUs (AMD EPYC 9R45).", "Our DFT code, r²SCAN DFPT Γ-point phonons, permittivity and Born charges with their ground state (20 atoms, 36 k-points, further k-points of its own for the field's response): 3.8 min on 16 vCPUs (AMD EPYC).", "pydefect, finite-size charge corrections, 20 runs: 2 to 3 s each on 4 vCPUs, summing to 48 s.", "Its runs, timed or not, include those on the perfect crystal, and the semilocal search for the defect's structures."]}}